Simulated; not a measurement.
{"formula": "Rb2U2O7", "space_group": "P2_1/c", "property": "band gap", "method": {"name": "HSE06, without phonons or spin–orbit coupling, but for the values that name the coupling", "program": "dft", "known_error": "In our three tests on gaps that end in an empty f level, HSE06 without spin–orbit coupling lay 0 to 1.1 eV above the measured optical gap."}, "notes": ["The change that spin–orbit coupling makes to the gap is from HSE06 made self-consistent with it.", "The remaining notes are on the crystal's structure and ground state.", "A real form can lie above another if it is made at high pressure or temperature. DFT can also misrank two forms, as r²SCAN puts rutile above anatase, and hcp Co above bcc."], "structure": {"cell": {"a": 7.382, "b": 8.045, "c": 6.99, "beta": 108.72}, "sites": [["Rb", "4e", 0.4932, 0.1195, 0.2268], ["U", "4e", 0.0067, 0.6217, 0.7776], ["O", "2a", 0, 0, 0], ["O", "4e", 0.0153, 0.6387, 0.1092], ["O", "4e", 0.2587, 0.1371, 0.8087], ["O", "4e", 0.2729, 0.6193, 0.8665]], "relaxed_in": "r²SCAN", "starting_structure": "a measured one from the Crystallography Open Database"}, "values": {"band_gap_eV": 3.64, "gap_type": "direct", "valence_top_at": "Γ", "conduction_bottom_at": "Γ", "least_direct_gap_eV": 3.64, "band_gap_with_spin_orbit_eV": 3.14, "least_direct_gap_with_spin_orbit_eV": 3.14}, "ground_state": {"method": "r²SCAN", "program": "dft", "energy_above_hull_meV_per_atom": 12, "band_gap_eV": 2.09, "band_gap_with_spin_orbit_eV": 1.59, "magnetic_order": "none"}, "notes_on_the_results": {"notes": ["The remaining notes are on the crystal's structure and ground state.", "The crystal lies 12 meV per atom above another structure of this formula, one built by analogy with a form of Ba₂U₂O₇, in space group Imma."]}, "run_times": {"this_property": ["HSE06 single point with band energies (22 atoms, 24 k-points, bands at 6 k-points): 3.2 min on 16 vCPUs (AMD EPYC).", "HSE06 single point (22 atoms, 8 k-points): 50 s on 16 vCPUs (AMD EPYC).", "HSE06+SOC single point (22 atoms, 8 k-points): 5.6 min on 16 vCPUs (AMD EPYC).", "Together these used 2.6 vCPU-hours."]}}